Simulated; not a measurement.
{"formula": "GaP", "space_group": "P6_3mc", "property": "pair of antisites", "of": {"defect": "Ga and P on each other's sites", "charge": 0}, "method": {"name": "r²SCAN supercell, relaxed in a fixed cell", "program": "dft", "known_error": "It wasn't checked against measurement; in seven tests a larger cell changed it by up to 0.34 eV, and may change it by more where the two atoms aren't neighbours or leave their sites."}, "notes": ["Two nearby atoms of unlike elements, from among Ga and P, were exchanged in a supercell of 72 atoms that repeats every 11.5 Å, and all atoms were relaxed in the fixed cell.", "Only the neutral defect was calculated, though in a crystal with a gap a charged one may cost less.", "The remaining notes are on the crystal's structure and ground state.", "The gap in r²SCAN is typically 20 to 30% too narrow, by our tests."], "caution": "Some of these results are doubtful; see the notes after them.", "values": {"energy_to_exchange_two_nearby_atoms_eV": 3.08}, "structure": {"cell": {"a": 3.844, "c": 6.334}, "sites": [["Ga", "2b", "1/3", "2/3", 0], ["P", "2b", "1/3", "2/3", 0.3739]], "relaxed_in": "r²SCAN", "starting_structure": "a calculated one from the Open Quantum Materials Database"}, "ground_state": {"method": "r²SCAN", "program": "dft", "energy_above_hull_meV_per_atom": 10, "magnetic_order": "none"}, "notes_on_the_results": {"notes": ["The pair is Ga–P (2.36 Å), whose exchange takes 3.08 eV.", "The mean distance to the atoms that were nearest to each site goes from 2.36 to 2.28 Å with P on Ga's site (3 P and 1 Ga) and from 2.36 to 2.36 Å with Ga on P's site (1 P and 3 Ga).", "The crystal's gap in r²SCAN is 1.73 eV, and the swap leaves no level deep in it, and no free electrons or holes. Its empty levels lie down to about 0.3 eV under the conduction band, and its filled levels lie up to about 0.2 eV above the valence band.", "A learned potential (PET-OMat) gave DFT its first guess, and found no other low minimum by pushing the atoms around this pair, leaving aside any in which it goes back. The relaxation kept any symmetry that the pair has, which may be all that stops its atoms from going back.", "The remaining notes are on the crystal's structure and ground state.", "The crystal lies 10 meV per atom above another structure of this formula, a measured one (COD 9008846) in space group F-43m."]}, "run_times": {"this_property": ["The learned potential PET-OMat, relaxations of a supercell with an antisite pair (72 atoms, 1 defect position): 28 s on 16 vCPUs (AMD EPYC).", "r²SCAN relaxation in a fixed cell, 2 runs (72 atoms, 2×2×2 k-mesh): 37 s (5 steps) and 41 s (4 steps) on 16 vCPUs (AMD EPYC).", "r²SCAN single point, 3 runs (72 atoms): from 48 s (2×2×2 k-mesh, spin-polarised) to 97 s (3×3×3 k-mesh) on 16 vCPUs (AMD EPYC), summing to 3.5 min.", "r²SCAN single point, 2 runs (4 atoms): 4 s (144 k-points) and 5 s (486 k-points) on 4 vCPUs (AMD EPYC).", "Together these used 86 vCPU-minutes.", "Its runs, timed or not, include those on the perfect crystal."]}}